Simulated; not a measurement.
{"formula": "Ho2RuB6", "space_group": "Pbam", "property": "vacancy", "of": {"defect": "B vacancy", "site": ["B", "4h", 0.1104, 0.9695, 0.5], "charge": 0}, "method": {"name": "r²SCAN supercell, relaxed in a fixed cell", "program": "our DFT code", "known_error": "In 25 pure metals the vacancy's energy was 0.3 eV from the measured one on average and up to 1.1 eV off; no alloy or metallic compound was checked, and of magnetic compounds only two oxides, whose O vacancies were 0.3 and 0.9 eV too high."}, "notes": ["It is in a supercell of 108 atoms that repeats every 9.8 Å.", "The 4f electrons of Ho are held in the core, so their moments are left out, and their number can't change beside a vacancy.", "In the compound the chemical potential of B is at most its element's, and wherever it is lower, the vacancy costs less by as much.", "An element's sites are numbered in the order in which the structure lists them.", "The remaining notes are on the crystal's structure and ground state.", "Ho is calculated as trivalent, with its 4f electrons held in the core, so their moment and levels are left out. Its PAW file is pslibrary's, regenerated with an added f projector that was set by agreement with VASP."], "structure": {"cell": {"a": 9.098, "b": 11.461, "c": 3.64}, "sites": [["Ho", "4g", 0.0562, 0.1272, 0], ["Ho", "4g", 0.1777, 0.4141, 0], ["Ru", "4g", 0.1378, 0.6789, 0], ["B", "4h", 0.0166, 0.2872, 0.5], ["B", "4h", 0.0537, 0.5672, 0.5], ["B", "4h", 0.1104, 0.9695, 0.5], ["B", "4h", 0.132, 0.8147, 0.5], ["B", "4h", 0.2093, 0.2336, 0.5], ["B", "4h", 0.2476, 0.58, 0.5]], "relaxed_in": "r²SCAN", "starting_structure": "a calculated one from the Materials Project"}, "values": {"formation_energy_with_its_atom_put_in_its_element_eV": 2.77, "the_same_with_no_atom_moved_eV": 3.54, "element_as": "α-rhombohedral B (space group R-3m)", "change_of_net_moment_without_4f_moments_muB": 0.0}, "ground_state": {"method": "r²SCAN", "program": "our DFT code", "energy_above_hull_meV_per_atom": 0, "magnetic_order_without_4f_moments": "none"}, "notes_on_the_results": {"notes": ["Of the sites that DFT relaxed, the cheapest is B3.", "Relaxing moves the nearest atoms: 3 B by 0.20 Å outwards on average.", "A learned potential (PET-OMat) gave DFT its first guesses, and found no other low minimum by pushing the atoms around this vacancy. Also relaxed: B5, 0.59 eV higher (its largest move is B's 0.18 Å); B1, 0.66 eV higher (its largest move is B's 0.17 Å); B6, 0.76 eV higher (its largest move is B's 0.28 Å); B4, 0.79 eV higher. That comparison is only on the relaxation's coarser k-points. A further site was relaxed only with that potential, which puts B2 higher, though it can misrank them."]}, "run_times": {"this_property": ["The learned potential PET-OMat, relaxations of a supercell with a vacancy (107 atoms, 6 defect positions): 57 s on 16 vCPUs (AMD EPYC).", "Our DFT code, r²SCAN relaxation in a fixed cell, 6 runs (18 k-points): from 93 s (108 atoms, 5 steps) to 2.4 min (107 atoms, 6 steps) on 16 vCPUs (Intel Xeon), summing to 11 min.", "Our DFT code, r²SCAN single point, 17 runs: from 57 s (107 atoms, 18 k-points) to 11 min (107 atoms, 140 k-points) on 16 vCPUs (Intel Xeon), summing to 55 min.", "Our DFT code, r²SCAN single point (36 atoms, 54 k-points): 52 s on 4 vCPUs (Intel Xeon).", "Together these used 18 vCPU-hours.", "Its runs, timed or not, include those on the perfect crystal, but not any shared ones behind its element's energy."]}}